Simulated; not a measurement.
{"formula": "BaSrPdO3", "space_group": "C2/m", "property": "infrared spectrum", "method": {"name": "r²SCAN, from the harmonic vibrations at Γ and the Born charges", "program": "dft", "known_error": "In our tests of r²SCAN on 200 measured infrared and Raman lines of 41 crystals, half of the frequencies were within 1.6% and nine in ten within 7%, soft ones worst, but no intensity was compared with a measurement."}, "notes": ["By symmetry, the optical modes are 12Ag + 6Bg, seen in Raman spectra alone; and 5Au + 10Bu, seen in infrared spectra alone.", "Only a few kinds of bond are examined in naming a mode's motion, so it may also stretch others.", "The lines are at their harmonic, transverse frequencies. Stability away from Γ wasn't calculated. Intensities are areas, averaged over directions and for a mole of the formula as it's written. A relative one has the largest as 100, and is null where symmetry forbids the line. Brackets give the direction of the field that is absorbed. Only the main shares of the kinetic energy are given."], "caution": "Some of these results are doubtful; see the notes after them.", "structure": {"cell": {"a": 13.551, "b": 4.036, "c": 7.42, "beta": 105.82}, "sites": [["Ba", "4i", 0.1448, 0, 0.0749], ["Sr", "4i", 0.1473, 0, 0.5712], ["Pd", "4i", 0.4994, 0, 0.7402], ["O", "4i", 0.0005, 0, 0.7221], ["O", "4i", 0.3412, 0, 0.6598], ["O", "4i", 0.3433, 0, 0.1838]], "relaxed_in": "r²SCAN", "starting_structure": "a calculated one from the Alexandria database"}, "values": {"infrared_active_lines": 15, "strongest_line_cm-1": 568, "its_intensity_km_per_mol": 1293, "total_intensity_km_per_mol": 4075, "highest_polar_longitudinal_frequency_cm-1": 667, "lines": [{"frequency_cm-1": 81, "symmetry": "Bg", "relative_intensity": null, "raman_active": true, "kinetic_energy": "Ba 88%"}, {"frequency_cm-1": 86, "symmetry": "Ag", "relative_intensity": null, "raman_active": true, "kinetic_energy": "Pd 73%, Ba 17%"}, {"frequency_cm-1": 89, "symmetry": "Au (∥ b)", "relative_intensity": 0, "raman_active": false, "kinetic_energy": "Ba 53%, Sr 43%"}, {"frequency_cm-1": 92, "symmetry": "Bu (⊥ b)", "relative_intensity": 6, "raman_active": false, "kinetic_energy": "Pd 53%, O 21%"}, {"frequency_cm-1": 94, "symmetry": "Ag", "relative_intensity": null, "raman_active": true, "kinetic_energy": "Ba 80%"}, {"frequency_cm-1": 106, "symmetry": "Bg", "relative_intensity": null, "raman_active": true, "kinetic_energy": "Sr 41%, Pd 37%"}, {"frequency_cm-1": 109, "symmetry": "Bg", "relative_intensity": null, "raman_active": true, "kinetic_energy": "Sr 47%, Pd 39%"}, {"frequency_cm-1": 112, "symmetry": "Bu (⊥ b)", "relative_intensity": 1, "raman_active": false, "kinetic_energy": "Ba 55%, Sr 38%"}, {"frequency_cm-1": 114, "symmetry": "Ag", "relative_intensity": null, "raman_active": true, "kinetic_energy": "Pd 71%, Sr 16%"}, {"frequency_cm-1": 125, "symmetry": "Ag", "relative_intensity": null, "raman_active": true, "kinetic_energy": "Ba 41%, Sr 40%"}, {"frequency_cm-1": 130, "symmetry": "Au (∥ b)", "relative_intensity": 15, "raman_active": false, "kinetic_energy": "Pd 45%, Sr 33%"}, {"frequency_cm-1": 165, "symmetry": "Bu (⊥ b)", "relative_intensity": 9, "raman_active": false, "kinetic_energy": "Pd 39%, Ba 27%, Sr 23%"}, {"frequency_cm-1": 173, "symmetry": "Ag", "relative_intensity": null, "raman_active": true, "kinetic_energy": "O 40%, Ba 26%, Sr 24%"}, {"frequency_cm-1": 174, "symmetry": "Bu (⊥ b)", "relative_intensity": 5, "raman_active": false, "kinetic_energy": "Ba 30%, Sr 30%, O 24%"}, {"frequency_cm-1": 178, "symmetry": "Ag", "relative_intensity": null, "raman_active": true, "kinetic_energy": "O 61%, Ba 24%"}, {"frequency_cm-1": 186, "symmetry": "Ag", "relative_intensity": null, "raman_active": true, "kinetic_energy": "Sr 70%"}, {"frequency_cm-1": 215, "symmetry": "Bu (⊥ b)", "relative_intensity": 5, "raman_active": false, "kinetic_energy": "O 58%, Sr 35%"}, {"frequency_cm-1": 219, "symmetry": "Ag", "relative_intensity": null, "raman_active": true, "kinetic_energy": "O 89%"}, {"frequency_cm-1": 245, "symmetry": "Ag", "relative_intensity": null, "raman_active": true, "kinetic_energy": "O 86%"}, {"frequency_cm-1": 247, "symmetry": "Bu (⊥ b)", "relative_intensity": 35, "raman_active": false, "kinetic_energy": "O 85%"}, {"frequency_cm-1": 257, "symmetry": "Bu (⊥ b)", "relative_intensity": 23, "raman_active": false, "kinetic_energy": "O 91%"}, {"frequency_cm-1": 261, "symmetry": "Bg", "relative_intensity": null, "raman_active": true, "kinetic_energy": "O 99%"}, {"frequency_cm-1": 285, "symmetry": "Au (∥ b)", "relative_intensity": 0, "raman_active": false, "kinetic_energy": "O 100%"}, {"frequency_cm-1": 307, "symmetry": "Bu (⊥ b)", "relative_intensity": 0, "raman_active": false, "kinetic_energy": "O 96%"}, {"frequency_cm-1": 314, "symmetry": "Au (∥ b)", "relative_intensity": 19, "raman_active": false, "kinetic_energy": "O 89%"}, {"frequency_cm-1": 339, "symmetry": "Bg", "relative_intensity": null, "raman_active": true, "kinetic_energy": "O 92%"}, {"frequency_cm-1": 341, "symmetry": "Ag", "relative_intensity": null, "raman_active": true, "kinetic_energy": "O 96%"}, {"frequency_cm-1": 440, "symmetry": "Bu (⊥ b)", "relative_intensity": 94, "raman_active": false, "kinetic_energy": "O 85%", "motion": "stretches Pd–O"}, {"frequency_cm-1": 472, "symmetry": "Ag", "relative_intensity": null, "raman_active": true, "kinetic_energy": "O 87%", "motion": "stretches Pd–O"}, {"frequency_cm-1": 506, "symmetry": "Bu (⊥ b)", "relative_intensity": 2, "raman_active": false, "kinetic_energy": "O 100%", "motion": "stretches Pd–O"}, {"frequency_cm-1": 515, "symmetry": "Ag", "relative_intensity": null, "raman_active": true, "kinetic_energy": "O 100%", "motion": "stretches Pd–O"}, {"frequency_cm-1": 564, "symmetry": "Bg", "relative_intensity": null, "raman_active": true, "kinetic_energy": "O 86%", "motion": "stretches Pd–O"}, {"frequency_cm-1": 568, "symmetry": "Au (∥ b)", "relative_intensity": 100, "raman_active": false, "kinetic_energy": "O 86%", "motion": "stretches Pd–O"}]}, "ground_state": {"method": "r²SCAN", "program": "dft", "energy_above_hull_meV_per_atom": 3, "magnetic_order": "none"}, "notes_on_the_results": {"notes": ["The second strongest line, at 440 cm⁻¹, is 94% as strong as the strongest, so a small error could make them change places.", "The Born charges, as means over directions and each element's atoms, are 2.80 for Ba, 2.63 for Sr, 1.56 for Pd and −2.33 for O. A line's dipole needn't follow from the mean Born charges, since their principal values run from −0.67 to 2.96 for Pd and from −4.39 to −1.40 for O.", "The remaining notes are on the crystal's structure and ground state.", "In our tests on compounds of Rh, Ir, Pd, Pt or Au with oxygen or a halogen, so narrow a gap in r²SCAN was typically 45 to 65% narrower than HSE06's, which may itself be too wide."]}, "run_times": {"this_property": ["r²SCAN DFPT Γ-point phonons, permittivity and Born charges with their ground state (12 atoms, 120 k-points, further k-points of its own for the field's response): 2.4 min on 16 vCPUs (AMD EPYC)."]}}